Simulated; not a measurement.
{"formula": "Ba6PdPt2", "space_group": "P-31m", "property": "orbital make-up of the electronic states", "method": {"name": "r²SCAN+rVV10, with Löwdin's projections of the states", "program": "our DFT code", "known_error": "In our tests on 61 crystals, our DFT code and VASP agreed within 0.05 eV on a centre and 1 point on a share nine times in ten, but another choice of orbitals often changes a share by 10 to 60% of itself, and typically moves a centre by 0.1 eV, or by 0.3 for an early metal's d and 0.7 for a metal's p."}, "notes": ["Our DFT code projects the states on free atoms' orbitals, made orthogonal by Löwdin's method, and our own script averages over energy, so counts and shares are approximate.", "A shell's centre is the mean energy of the middle 80% of its filled states, over all its element's atoms, and its marks are the means around their 10% and 90% points. Its count includes its share of the bonds, so a formally empty shell has one too.", "Energies are from the Fermi level, and states are counted down to −12 eV, or −17 for Ba 5p. A shell may have gaps between its marks, so its centre is a mean and needn't be a level. Weight in a distant band can pull a mark far out, and the centre too.", "Densities of states are of both spins, and are converged to about 5%, except beside narrow peaks and in dips. Those at the Fermi level are averaged over about 0.1 eV, so beside a steep edge they take in its tail.", "The rest of the states lies in shells that aren't named, such as most elements' outer s, or in no orbital, as between the atoms. Most metals' empty p shells aren't projected on, so their neighbours' counts and shares take in part of that weight.", "The empty d shell of Ba is projected on for the shares, and not for the counts.", "The d shell of Ba is wide enough to take in part of the neighbours' states, so its weight at the Fermi level can be too high.", "These states are calculated without spin–orbit coupling, which would split Ba 5p and Pt 5d."], "structure": {"cell": {"a": 7.867, "c": 7.513}, "sites": [["Ba", "6k", 0.3369, 0, 0.2257], ["Pd", "1a", 0, 0, 0], ["Pt", "2c", "1/3", "2/3", 0]], "relaxed_in": "r²SCAN+rVV10", "starting_structure": "a calculated one from the Alexandria database"}, "values": {"filled_shells": {"Ba 5p": {"electrons_per_atom": 6.0, "centre_eV": -14.18, "lower_mark_eV": -14.4, "upper_mark_eV": -14.0}, "Pd 4d": {"electrons_per_atom": 9.7, "centre_eV": -2.89, "lower_mark_eV": -3.2, "upper_mark_eV": -2.8}, "Pt 5d": {"electrons_per_atom": 9.5, "centre_eV": -3.02, "lower_mark_eV": -3.3, "upper_mark_eV": -2.8}}, "states_at_the_fermi_level_per_eV_per_atom": 0.46, "mean_states_per_eV_per_atom_in_ranges_from_the_fermi_level": {"−1.5 to 0 eV": 0.44, "−0.3 to 0 eV": 0.4, "0 to 0.3 eV": 0.58, "0 to 1.5 eV": 1.19}, "shares_at_the_fermi_level_percent": {"Ba 5d": 65, "Pt 5d": 1, "Pd 4d": 1, "the rest": 33}, "states_at_the_fermi_level_per_eV_per_atom_of_its_element": {"Ba 5d": 0.45, "Pd 4d": 0.029, "Pt 5d": 0.03}}, "ground_state": {"method": "r²SCAN+rVV10", "program": "our DFT code", "energy_above_hull_meV_per_atom": 4, "magnetic_order": "none"}, "notes_on_the_results": {"notes": ["Within 1.5 eV of the Fermi level the density of states, per eV and atom and averaged over about 0.1 eV, is highest (2.51) at +1.15 eV. Within 1.5 eV of the Fermi level it is lowest (0.063) at the lower end of that range."]}, "run_times": {"this_property": ["Our DFT code, r²SCAN+rVV10 single point with density of states, 2 runs (9 atoms, 5×5×5 k-mesh, 900-point k-mesh for the density of states): 26 to 31 s each on 16 vCPUs (AMD EPYC).", "Of these, the runs added for the analysis of the shells (methods run: r²SCAN+rVV10) used 8.3 vCPU-minutes.", "Of these, the runs added for the analysis of the Fermi level (methods run: r²SCAN+rVV10) used 6.9 vCPU-minutes.", "A calculation may also rest on runs that weren't added for it."]}}